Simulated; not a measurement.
{"material": "Nb(110) on YF₃(001) (β-YF₃ structure)", "family": "metal films on oxides and halides", "design": {"metal": "Nb(110)", "substrate": "YF3(001)"}, "interface": "Nb(110) on YF₃(001) (β-YF₃ structure)", "metal_structure": "bcc", "model": "A clean film on a clean face, at 0 K. It is strained to a common cell with at least six of its atoms to a layer, and never to a smaller one or a multiple of that, even where the two lattices match, so it usually meets the face at many different sites. The work of adhesion is the work to part them, or twice the metal's surface energy if that is less. The contact angle follows from it by the Young–Dupré equation.", "method": "r²SCAN+rVV10 with PAW at 450 eV, in the DFT code. The learned potential PET-MAD searched for the face's reconstruction and the film's placing, and DFT relaxed the lowest that it found, with the ceramic's lower half held and the film's outer layers rigid. There is no dipole correction. Each material's crystal and surface energy, and an insulator's band edges, were calculated once beforehand, and aren't among this design's timed runs.", "check_against_measurements": {"summary": "The work of adhesion was compared with published wetting, mostly read at second hand (Harding 1970, Ogino 1973, Li 1992, Gladkikh 2015, and others). Nearly all is of liquid drops, whose works were divided by 0.78, the median ratio of the liquids' measured tensions to the calculated surface energies. On 46 pairs, changes were 0.73 J/m² off, against 0.84 for predicting none, but changes of substrate alone were no better than predicting none, and Fe, Co and Ni on silica came out about 1 J/m² too low. So the least change is supported only for a change of metal. A single contact angle, fitted to all pairs, does better, at 0.60. Pairs that reacted in the laboratory were left out, though some are allowed here, such as Ti on MgO. The angle was not scored, and the height and the barrier are unchecked. Three pairs that were found later, on Y₂O₃ and BaTiO₃, were missed by 0.4 to 0.6 J/m², and leave those figures nearly as they are. Only 16 of the listed crystals were compared, so the rest are unchecked, as are films of Sb, Bi and compounds.", "properties": {"work of adhesion": {"bar": "missed, with an error in a change of 0.73 J/m² where at most 0.45 was allowed, and 73% of signs right where 80% were needed", "least_change_taken_as_resolved": "0.8 J/m²"}}, "failed": {"a work of adhesion's change between two substrates": "an error in a change of 0.68 J/m², against a bar of 0.45 and 0.60 for predicting no change"}}, "known_limit": "The work to part is the strained film's, while the metal's surface energy is the unstrained one. The contact angle, the cap on the work of adhesion and any interface energy therefore mix the two, and may be biased where the strain changes the film's area by over 5%, as it does in this cell. The size of that bias wasn't calculated.", "work_of_adhesion_J_per_m2": 1.05, "work_to_part_J_per_m2": 1.05, "work_to_part_before_sides_relax_J_per_m2": 1.69, "work_to_part_by_PET_MAD_J_per_m2": 0.89, "given_back_as_sides_relax_J_per_m2": {"film": 0.23, "ceramic": 0.42}, "contact_angle_degrees": 125, "metal_surface_energy_J_per_m2": 2.48, "ceramic_surface_energy_mean_of_both_faces_J_per_m2": 1.05, "first_layer_above_highest_ceramic_atom_angstrom": 2.17, "first_layer_to_nearest_ceramic_atom": {"Nb–F": {"least_angstrom": 2.13, "mean_angstrom": 2.89, "film_atoms": 12, "film_atoms_near_the_least": 6, "near_means_within_angstrom": 0.35}, "Nb–Y": {"least_angstrom": 3.32, "mean_angstrom": 3.58, "film_atoms": 12, "film_atoms_near_the_least": 6, "near_means_within_angstrom": 0.35}}, "in_the_top_angstrom_of_a_cell_of_the_bare_face": "3 F and 1 Y", "area_angstrom2": 87.0, "film_principal_strains": [-0.0218, -0.0344], "angle_as_laid_between_film_shortest_in_plane_bond_and_face_shortest_repeat_degrees": 55.1, "k_mesh": [4, 2, 1], "electron_barrier_with_HSE06_edges_eV": 3.34, "ceramic_HSE06_gap_on_its_mesh_eV": 10.32, "barrier_range_over_the_middle_atoms_eV": 0.95, "barrier_definition": "The bulk's HSE06 conduction edge, lined up on the electrostatic potential at the slab's middle atoms, less the slab's r²SCAN+rVV10 Fermi level. The range is the span of those atoms' line-ups. That span is between single sites of a thin, relaxed slab, and isn't the mean's error. In 173 test designs the innermost atoms alone moved the mean by at most about 0.25 eV.", "bulk_HSE06_and_r2SCAN_edges_seconds_on_16_CPUs": 31, "crystals": ["YF₃ is indexed in Pnma, with a = 6.364 Å, b = 6.838 Å, c = 4.347 Å, as DFT relaxed it. It started from the Crystallography Open Database's entry 4124705, which PET-MAD relaxed first."], "structure_relaxed_by_PET_MAD": {"cell_angstrom": [[6.364, 0.0, 0.0], [0.0, 13.677, 0.0], [0.0, 0.0, 28.748]], "elements": ["F", "F", "F", "F", "F", "F", "Y", "Y", "Y", "Y", "F", "F", "F", "F", "F", "F", "F", "F", "F", "F", "F", "F", "Y", "Y", "Y", "Y", "F", "F", "F", "F", "F", "F", "F", "F", "F", "F", "F", "F", "Y", "Y", "Y", "Y", "F", "F", "F", "F", "F", "F", "F", "F", "F", "F", "F", "F", "Y", "Y", "Y", "Y", "F", "F", "F", "F", "F", "F", "Nb", "Nb", "Nb", "Nb", "Nb", "Nb", "Nb", "Nb", "Nb", "Nb", "Nb", "Nb", "Nb", "Nb", "Nb", "Nb", "Nb", "Nb", "Nb", "Nb", "Nb", "Nb", "Nb", "Nb", "Nb", "Nb", "Nb", "Nb", "Nb", "Nb", "Nb", "Nb", "Nb", "Nb", "Nb", "Nb", "Nb", "Nb", "Nb", "Nb", "Nb", "Nb", "Nb", "Nb", "Nb", "Nb", "Nb", "Nb"], "positions_angstrom": [[2.521, 3.184, 5.501], [2.521, 10.023, 5.501], [2.522, 0.232, 5.5], [2.522, 7.071, 5.5], [0.271, 5.128, 6.167], [0.271, 11.967, 6.167], [3.981, 1.709, 6.3], [3.981, 8.547, 6.3], [2.376, 5.128, 6.665], [2.376, 11.966, 6.665], [6.081, 1.709, 6.825], [6.081, 8.548, 6.825], [4.338, 3.858, 6.897], [4.338, 10.697, 6.897], [4.338, 6.398, 6.897], [4.338, 13.237, 6.897], [1.156, 3.779, 8.04], [1.156, 10.618, 8.04], [1.156, 6.478, 8.039], [1.156, 13.316, 8.039], [3.018, 1.71, 8.199], [3.018, 8.548, 8.199], [5.627, 5.129, 8.245], [5.627, 11.967, 8.245], [0.832, 1.71, 8.853], [0.832, 8.548, 8.853], [3.321, 5.129, 8.955], [3.321, 11.967, 8.955], [5.308, 2.987, 9.094], [5.308, 9.826, 9.094], [5.308, 0.432, 9.094], [5.308, 7.271, 9.094], [2.197, 2.988, 10.258], [2.128, 9.81, 10.301], [2.129, 0.445, 10.299], [2.2, 7.267, 10.256], [0.244, 5.124, 10.453], [0.181, 11.967, 10.392], [4.048, 1.697, 10.534], [4.049, 8.558, 10.534], [2.479, 5.127, 10.963], [2.347, 11.965, 10.972], [6.229, 1.75, 11.166], [6.231, 8.504, 11.165], [4.323, 3.849, 11.479], [4.243, 10.697, 11.392], [4.324, 6.404, 11.481], [4.242, 13.231, 11.391], [1.368, 3.869, 12.528], [1.084, 10.732, 12.525], [1.361, 6.387, 12.52], [1.087, 13.199, 12.524], [3.076, 1.688, 12.536], [3.075, 8.565, 12.536], [5.804, 5.123, 12.7], [5.502, 11.965, 12.794], [1.009, 1.659, 13.081], [1.008, 8.594, 13.084], [3.996, 5.123, 13.936], [3.387, 11.958, 13.603], [5.767, 3.057, 13.779], [5.341, 9.805, 13.644], [5.339, 0.441, 13.642], [5.77, 7.186, 13.784], [6.482, 11.945, 16.259], [8.017, 14.227, 16.252], [6.271, 7.322, 15.972], [8.019, 9.659, 16.253], [9.625, 11.951, 15.726], [4.893, 14.186, 15.788], [6.268, 2.896, 15.974], [7.774, 5.107, 16.248], [9.433, 7.456, 16.149], [4.89, 9.718, 15.789], [9.43, 2.761, 16.148], [4.533, 5.115, 15.964], [4.784, 11.946, 18.388], [6.353, 14.234, 18.46], [4.737, 7.395, 18.416], [6.353, 9.657, 18.459], [7.991, 11.946, 18.514], [9.582, 14.217, 18.445], [4.736, 2.819, 18.415], [6.287, 5.106, 18.466], [7.924, 7.393, 18.5], [9.583, 9.674, 18.446], [7.923, 2.821, 18.498], [9.491, 5.107, 18.471], [6.355, 11.947, 20.917], [7.946, 14.226, 20.917], [6.355, 7.388, 20.917], [7.946, 9.668, 20.917], [9.537, 11.947, 20.917], [4.764, 14.226, 20.917], [6.355, 2.829, 20.917], [7.946, 5.109, 20.917], [9.537, 7.388, 20.917], [4.764, 9.668, 20.917], [9.537, 2.829, 20.917], [4.764, 5.109, 20.917], [4.764, 11.947, 23.248], [6.355, 14.226, 23.248], [4.764, 7.388, 23.248], [6.355, 9.668, 23.248], [7.946, 11.947, 23.248], [9.537, 14.226, 23.248], [4.764, 2.829, 23.248], [6.355, 5.109, 23.248], [7.946, 7.388, 23.248], [9.537, 9.668, 23.248], [7.946, 2.829, 23.248], [9.537, 5.109, 23.248]]}, "structure_relaxed_by_DFT": {"cell_angstrom": [[6.364, 0.0, 0.0], [0.0, 13.677, 0.0], [0.0, 0.0, 28.748]], "elements": ["F", "F", "F", "F", "F", "F", "Y", "Y", "Y", "Y", "F", "F", "F", "F", "F", "F", "F", "F", "F", "F", "F", "F", "Y", "Y", "Y", "Y", "F", "F", "F", "F", "F", "F", "F", "F", "F", "F", "F", "F", "Y", "Y", "Y", "Y", "F", "F", "F", "F", "F", "F", "F", "F", "F", "F", "F", "F", "Y", "Y", "Y", "Y", "F", "F", "F", "F", "F", "F", "Nb", "Nb", "Nb", "Nb", "Nb", "Nb", "Nb", "Nb", "Nb", "Nb", "Nb", "Nb", "Nb", "Nb", "Nb", "Nb", "Nb", "Nb", "Nb", "Nb", "Nb", "Nb", "Nb", "Nb", "Nb", "Nb", "Nb", "Nb", "Nb", "Nb", "Nb", "Nb", "Nb", "Nb", "Nb", "Nb", "Nb", "Nb", "Nb", "Nb", "Nb", "Nb", "Nb", "Nb", "Nb", "Nb", "Nb", "Nb"], "positions_angstrom": [[2.521, 3.184, 5.501], [2.521, 10.023, 5.501], [2.522, 0.232, 5.5], [2.522, 7.071, 5.5], [0.271, 5.128, 6.167], [0.271, 11.967, 6.167], [3.981, 1.709, 6.3], [3.981, 8.547, 6.3], [2.376, 5.128, 6.665], [2.376, 11.966, 6.665], [6.081, 1.709, 6.825], [6.081, 8.548, 6.825], [4.338, 3.858, 6.897], [4.338, 10.697, 6.897], [4.338, 6.398, 6.897], [4.338, 13.237, 6.897], [1.156, 3.779, 8.04], [1.156, 10.618, 8.04], [1.156, 6.478, 8.039], [1.156, 13.316, 8.039], [3.018, 1.71, 8.199], [3.018, 8.548, 8.199], [5.627, 5.129, 8.245], [5.627, 11.967, 8.245], [0.832, 1.71, 8.853], [0.832, 8.548, 8.853], [3.321, 5.129, 8.955], [3.321, 11.967, 8.955], [5.308, 2.987, 9.094], [5.308, 9.826, 9.094], [5.308, 0.432, 9.094], [5.308, 7.271, 9.094], [2.212, 2.993, 10.231], [2.15, 9.815, 10.273], [2.15, 0.441, 10.273], [2.212, 7.264, 10.231], [0.268, 5.128, 10.394], [0.239, 11.967, 10.318], [4.057, 1.695, 10.545], [4.057, 8.56, 10.544], [2.499, 5.128, 10.986], [2.379, 11.966, 11.018], [6.249, 1.751, 11.13], [6.249, 8.506, 11.128], [4.339, 3.849, 11.429], [4.276, 10.701, 11.349], [4.34, 6.407, 11.43], [4.275, 13.23, 11.35], [1.361, 3.867, 12.482], [1.071, 10.721, 12.465], [1.361, 6.388, 12.481], [1.072, 13.21, 12.466], [3.064, 1.698, 12.497], [3.063, 8.559, 12.496], [5.814, 5.126, 12.666], [5.519, 11.964, 12.799], [1.008, 1.655, 13.094], [1.007, 8.6, 13.092], [3.98, 5.127, 13.808], [3.37, 11.96, 13.483], [5.737, 3.054, 13.703], [5.3, 9.798, 13.584], [5.298, 0.45, 13.585], [5.74, 7.196, 13.705], [6.42, 11.95, 16.186], [7.955, 14.24, 16.182], [6.19, 7.319, 15.932], [7.958, 9.662, 16.18], [9.57, 11.953, 15.659], [4.824, 14.199, 15.724], [6.186, 2.908, 15.933], [7.668, 5.106, 16.132], [9.35, 7.45, 16.107], [4.823, 9.708, 15.724], [9.352, 2.773, 16.104], [4.419, 5.113, 15.889], [4.729, 11.951, 18.328], [6.293, 14.247, 18.399], [4.653, 7.397, 18.379], [6.293, 9.655, 18.398], [7.938, 11.951, 18.462], [9.516, 14.224, 18.396], [4.652, 2.827, 18.38], [6.181, 5.112, 18.4], [7.833, 7.401, 18.45], [9.516, 9.678, 18.396], [7.833, 2.824, 18.45], [9.379, 5.112, 18.414], [6.286, 11.951, 20.821], [7.877, 14.231, 20.821], [6.286, 7.392, 20.821], [7.877, 9.672, 20.821], [9.468, 11.951, 20.821], [4.695, 14.231, 20.821], [6.286, 2.834, 20.821], [7.877, 5.113, 20.821], [9.468, 7.392, 20.821], [4.695, 9.672, 20.821], [9.468, 2.834, 20.821], [4.695, 5.113, 20.821], [4.695, 11.951, 23.151], [6.286, 14.231, 23.151], [4.695, 7.392, 23.151], [6.286, 9.672, 23.151], [7.877, 11.951, 23.151], [9.468, 14.231, 23.151], [4.695, 2.834, 23.151], [6.286, 5.113, 23.151], [7.877, 7.392, 23.151], [9.468, 9.672, 23.151], [7.877, 2.834, 23.151], [9.468, 5.113, 23.151]]}, "run_times": ["search of a film's placings with PET-MAD (112 atoms): 80 s on 16 vCPUs (AMD EPYC).", "r²SCAN+rVV10 relaxation of a slab, 5 runs (48 to 112 atoms): 40 to 452 s each on 16 vCPUs (AMD EPYC, Intel Xeon).", "r²SCAN+rVV10 levels of a slab (112 atoms): 69 s on 16 vCPUs (AMD EPYC)."]}